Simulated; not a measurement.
{"formula": "Sn2SeS3", "space_group": "Pmn2_1", "property": "relaxed structure and formation energy", "method": {"name": "r²SCAN+rVV10", "program": "dft", "known_error": "On layered crystals in our tests, it missed measured formation enthalpies by 0.08 eV per atom and volumes by 1.9% on average. Its competing phases and elements may have used any of our builds. Put on one zero, their energies agreed within 0.13 meV per atom in nine of ten, but about one magnetic run in fifty ended in another state."}, "notes": ["The values with spin–orbit coupling rest on a further run, with no atom moved. All the others leave it out.", "The hull is built from a list of measured and predicted phases of these elements, in the same method. Most of those were relaxed by a learned potential and then loosely by DFT, which in a few left the potential's cell as it was.", "A label such as Sn1 counts that element's sites, in the structure's order.", "The formation energy is relative to grey Sn, trigonal Se and orthorhombic S₈.", "The gap in r²SCAN+rVV10 is typically 20 to 30% too narrow, by our tests."], "values": {"formation_energy_eV_per_atom": -0.495, "energy_above_hull_meV_per_atom": 7, "cohesive_energy_eV_per_atom": 3.64, "band_gap_eV": 1.17, "gap_is_direct": false, "least_direct_gap_eV": 1.24, "density_g_per_cm3": 4.76, "volume_Å3_per_atom": 24.01, "magnetic_order": "none", "formation_energy_with_spin_orbit_eV_per_atom": -0.489, "band_gap_with_spin_orbit_eV": 1.16, "least_direct_gap_with_spin_orbit_eV": 1.21, "dimensions_of_bonding": 2, "is_polar": true, "nearest_neighbours_Å": {"Sn–S": 2.57, "Sn–Se": 2.68}, "neighbours": {"Sn1": "5 S (3 at 2.58 and 2 at 2.59 Å) and 1 Se at 2.68 Å [SnS₅Se octahedron]", "Sn2": "4 S (1 at 2.57, 2 at 2.58 and 1 at 2.59 Å) and 2 Se at 2.68 Å [SnS₄Se₂ octahedron]", "Se": "3 Sn at 2.68 Å", "S1": "3 Sn (1 at 2.57 and 2 at 2.58 Å)", "S2": "3 Sn at 2.58 Å", "S3": "3 Sn at 2.59 Å"}, "shortest_distances_of_other_pairs_Å": {"Sn–Sn": 3.68}, "lowest_mixture_of_other_formulas": [{"formula": "SnS2", "space_group": "P-3m1", "share_of_atoms": 0.75, "formation_energy_eV_per_atom": -0.521, "structure_is_from": "the Materials Project"}, {"formula": "SnSe2", "space_group": "P-3m1", "share_of_atoms": 0.25, "formation_energy_eV_per_atom": -0.443, "structure_is_from": "the Materials Project"}], "energy_above_that_mixture_meV_per_atom": 7}, "structure": {"cell": {"a": 3.703, "b": 6.406, "c": 12.147}, "sites": [["Sn", "2a", 0, 0.0821, 0], ["Sn", "2a", 0, 0.4149, 0.4991], ["Se", "2a", 0, 0.4177, 0.1318], ["S", "2a", 0, 0.0842, 0.6188], ["S", "2a", 0, 0.7508, 0.8792], ["S", "2a", 0, 0.7502, 0.3798]], "relaxed_in": "r²SCAN+rVV10", "before_relaxation": {"source": "a calculated one from the Open Quantum Materials Database", "space_group": "Pmn2_1", "cell": {"a": 3.728, "b": 6.468, "c": 13.257}, "sites": [["Sn", "2a", 0, 0.0281, 0], ["Sn", "2a", 0, 0.4696, 0.4997], ["Se", "2a", 0, 0.3637, 0.1236], ["S", "2a", 0, 0.1379, 0.6102], ["S", "2a", 0, 0.6953, 0.8884], ["S", "2a", 0, 0.8043, 0.3891]]}}, "notes_on_the_results": {"notes": ["DFT reaches this structure both by itself and after a learned potential has taken the relaxation's first steps. No distortion of lower symmetry was looked for, except any that an order of spins or orbitals brings, so the crystal may be unstable against one.", "Through its 1 Se and 5 S, Sn1 shares edges with 6 Sn. Through its 2 Se and 4 S, Sn2 shares edges with 6 Sn.", "The strongest bonds, judged by their lengths, form layers, and the shortest contact between those is Se–S at 3.69 Å.", "Another structure of this formula, one from OQMD in space group P-1, lies 1 meV per atom above the crystal, which counts as a tie, and has nearly the same volume.", "No moments survive from a start with parallel spins.", "The band gap is indirect, from the zone-boundary point k = (0, 0.5, 0) to the zone-boundary point k = (0.5, 0.5, 0). The least direct gap lies at Γ. Here k is in the reciprocal axes of the conventional cell."]}, "run_times": {"relaxation_and_ground_state": ["The learned potential PET-MAD, first guess at the structure, which DFT may not use (12 atoms): 17 s on 4 vCPUs (AMD EPYC).", "r²SCAN+rVV10 single point, 3 runs (12 atoms): from 11 s (24 k-points) to 25 s (30 k-points, spin-polarised) on 4 vCPUs (AMD EPYC), summing to 60 s.", "r²SCAN+rVV10 relaxation, 3 runs (12 atoms): from 13 s (24 k-points, 2 steps) to 31 s (30 k-points, 7 steps) on 4 vCPUs (AMD EPYC), summing to 66 s.", "r²SCAN+rVV10 relaxation (12 atoms, 150 k-points, 2 steps): 13 s on 16 vCPUs (AMD EPYC).", "r²SCAN+rVV10 single point with band energies (12 atoms, 30 k-points, bands at 66 k-points): 11 s on 16 vCPUs (AMD EPYC).", "r²SCAN+rVV10 single point with band energies (12 atoms, 30 k-points, bands at 35 k-points): 23 s on 4 vCPUs (AMD EPYC).", "r²SCAN+rVV10+SOC single point with band energies (12 atoms, 24 k-points, bands at 13 k-points): 13 s on 16 vCPUs (AMD EPYC).", "Together these used 21 vCPU-minutes."]}}